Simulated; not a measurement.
{"material": "Lu₃Si₅ on AlN(0001)", "family": "contacts to nitride semiconductors", "design": {"semiconductor": "AlN", "face": "(0001)", "contact": "Lu3Si5"}, "name": "Lu₃Si₅ on AlN(0001)", "semiconductor": "AlN", "semiconductor_face": "(0001)", "contact": "Lu3Si5", "contact_structure": "AlB₂ type with ordered vacancies", "contact_space_group": "P-62m", "spin": "none, so any magnetic order is left out", "terminating_element": null, "segregated_element": null, "method": "Periodic cells of alternating semiconductor and contact, each with two interfaces and its own orientation of the contact, which takes the strain. The learned potential PET-MAD chose each cell's endings and arrangement. Our DFT code then relaxed all but the semiconductor's middle in r²SCAN (PAW, 480 eV). A barrier joins r²SCAN's Fermi level to the bulk's HSE06 band edges through the electrostatic potential in that middle, with spin–orbit coupling in the valence edge. It is the named face's, and the interface energy is the mean of that face's and the opposite one's. The interface energy is against the bulk semiconductor and the strained contact, whose strain energy is the learned potential's, at the chemical potentials given, which are in the middle of any range that is left free, and against the pure element for any added atoms. That with no reservoir has each cell at the potentials that favour it least, of those that the two crystals allow. A relaxation has settled once its forces are under 0.12 eV/Å and the next step promises under 0.03 eV, or once they are under 0.35 eV/Å and two steps have gained under 0.03 eV.", "check_against_measurements": {"summary": "This method failed its comparison with measurements on such contacts. Against published electron barriers of 13 contacts on GaN and AlN, it was 1.16 eV off (root mean square), though studies of n-type and p-type layers differ by more than that among themselves. Within one study, the difference between two contacts was 1.00 eV off, which is worse than the 0.42 eV of predicting none. AlGaN₂, BN, most compounds and interface energies are unchecked. That comparison came before the search was made to favour stoichiometric faces, and a rerun of most of its cases was still worse than predicting none. The calculated gaps of GaN and AlN are 3.15 and 5.61 eV, against a measured 3.43 (Liu et al., MRS Proceedings) and 6.02 (Physical Review B 82, 075208, 2010). So these values are this method's, and aren't known to be a real contact's.", "properties": {}}, "known_limit": "Where our DFT code holds a lanthanide's 4f shell in the core, it uses pslibrary's PAW files with an added f projector. That projector was set by agreement with VASP, so a repeat in VASP isn't wholly independent.", "notes": ["with one cell, the barrier is that of the arrangement found, and another search could give a different one", "on this polar face the barrier is rough, as the potential's slope in the semiconductor's middle is followed in a straight line to the face", "the 4f electrons of Lu are held in the core, as for a trivalent atom", "every interface is clean and at 0 K; the search lets the outer 3 to 4 Å of each crystal mix, which for a reactive metal can take up most or all of the contact, as that may be only 11 Å thick", "the search is short and can miss the lowest arrangement, and the barriers have no image lowering or band bending", "the k-mesh is shifted to leave out the zone's centre, so states at a band's very edge aren't sampled; a negative barrier means that the Fermi level lies in the band, and its size is rough", "VASP supplied the band edges' small steps from the k-mesh to the true extrema, and the spin–orbit shift", "in choosing the cells, any more or less N than a stoichiometric face has was priced at whichever end of the semiconductor's range of chemical potentials favours it least", "the search could add or remove outer atoms, so the element that meets the contact needn't be the one that usually ends this face"], "electron_barrier_eV": 2.65, "hole_barrier_eV": 2.96, "hse06_band_gap_eV": 5.61, "interface_energy_J_per_m2": 1.36, "interface_energy_with_no_reservoir_J_per_m2": 1.48, "values_are": "means over the cells", "cells_without_a_result": 0, "barrier_standard_error_eV": 0.27, "barrier_standard_error_is": "from the 0.27 eV by which such a contact's cells usually scatter", "chemical_potentials_against_the_elements_eV": {"Al": -1.63, "N": -1.63, "Lu": -0.87, "Si": -0.52}, "cells": [{"contact_face": "(0001)", "contact_strains_percent": [-3.6, -3.6], "area_angstrom2": 33.4, "formula": "Al36Lu12N36Si19", "electron_barrier_eV": 2.65, "hole_barrier_eV": 2.96, "interface_energy_J_per_m2": 1.36, "rough_electron_barrier_at_the_opposite_face_eV": 1.59, "k_mesh": [6, 6, 1], "largest_force_eV_per_angstrom": 0.049, "relaxation_settled": true, "thickest_mixed_layer_angstrom": 0.0, "contact_atoms": 31, "contact_atoms_over_3.6_angstrom_from_the_semiconductors": 24, "structure_from_the_learned_potential": {"lattice_angstrom": [[6.212, 0.0, 0.0], [-3.106, 5.38, 0.0], [-0.383, 1.906, 39.348]], "species": ["Si", "Si", "Si", "Si", "Si", "Lu", "Lu", "Lu", "N", "N", "N", "N", "Al", "Al", "Al", "Al", "N", "N", "N", "N", "Al", "Al", "Al", "Al", "N", "N", "N", "N", "Al", "Al", "Al", "Al", "N", "N", "N", "N", "Al", "Al", "Al", "Al", "N", "N", "N", "N", "Al", "Al", "Al", "Al", "N", "N", "N", "N", "Al", "Al", "Al", "Al", "N", "N", "N", "N", "Al", "Al", "Al", "Al", "N", "N", "N", "N", "Al", "Al", "Al", "Al", "N", "N", "N", "N", "Al", "Al", "Al", "Al", "Si", "Si", "Si", "Si", "Lu", "Lu", "Lu", "Si", "Si", "Si", "Si", "Si", "Lu", "Lu", "Lu", "Si", "Si", "Si", "Si", "Si", "Lu", "Lu", "Lu"], "cartesian_positions_angstrom": [[3.09, 5.371, -14.338], [3.092, 1.788, -14.276], [0.755, 4.908, -14.227], [-1.546, 3.587, -14.227], [0.748, 2.244, -14.226], [2.304, 3.587, -12.277], [1.926, 0.208, -12.272], [5.043, 1.57, -12.273], [0.001, -0.002, -10.484], [3.062, 0.007, -10.307], [4.673, 2.645, -10.303], [1.58, 2.722, -10.303], [0.058, 1.801, -9.656], [-1.572, 4.423, -9.654], [1.514, 4.528, -9.654], [3.104, 1.792, -9.644], [0.014, 1.785, -7.793], [1.553, 4.498, -7.793], [-1.566, 4.474, -7.793], [3.105, 1.792, -7.776], [1.559, 2.697, -7.164], [3.095, 0.002, -7.164], [4.661, 2.679, -7.165], [6.212, -0.001, -7.154], [-0.0, -0.001, -5.28], [-1.55, 2.687, -5.286], [3.102, -0.003, -5.285], [1.552, 2.693, -5.286], [1.55, 4.484, -4.666], [3.106, 1.793, -4.67], [-1.554, 4.48, -4.666], [0.002, 1.794, -4.666], [1.553, 4.483, -2.781], [3.106, 1.793, -2.781], [-1.553, 4.483, -2.781], [0.0, 1.793, -2.781], [0.0, 0.0, -2.193], [-1.553, 2.69, -2.193], [3.106, 0.0, -2.193], [1.553, 2.69, -2.193], [0.0, 0.0, -0.294], [-1.553, 2.69, -0.294], [3.106, 0.0, -0.294], [1.553, 2.69, -0.294], [1.553, 4.483, 0.294], [3.106, 1.793, 0.294], [-1.553, 4.483, 0.294], [0.0, 1.793, 0.294], [1.553, 4.483, 2.193], [3.106, 1.793, 2.193], [-1.553, 4.483, 2.193], [0.0, 1.793, 2.193], [0.0, 0.0, 2.781], [-1.553, 2.69, 2.781], [3.106, 0.0, 2.781], [1.553, 2.69, 2.781], [-0.002, 0.002, 4.688], [-1.555, 2.693, 4.687], [3.108, -0.001, 4.685], [1.555, 2.686, 4.689], [1.552, 4.48, 5.262], [3.109, 1.789, 5.267], [-1.552, 4.488, 5.263], [-0.004, 1.797, 5.262], [1.555, 4.472, 7.173], [-0.011, 1.804, 7.173], [-1.552, 4.499, 7.175], [3.116, 1.782, 7.184], [6.204, 0.01, 7.731], [1.557, 2.676, 7.735], [-1.559, 2.712, 7.748], [0.011, 5.368, 7.761], [6.185, 0.033, 9.636], [1.57, 2.643, 9.645], [-1.568, 2.753, 9.668], [0.039, 5.345, 9.704], [-0.019, 1.825, 10.226], [3.137, 1.781, 10.248], [1.604, 4.424, 10.254], [-1.582, 4.554, 10.273], [2.335, 3.752, 12.697], [-0.188, 2.081, 12.724], [1.168, 0.078, 12.742], [3.476, 1.624, 12.746], [-1.548, 3.559, 14.804], [4.917, 0.16, 14.811], [1.624, 1.986, 14.898], [0.369, 4.145, 16.83], [-0.401, 1.903, 16.892], [1.138, 0.097, 16.895], [2.698, 3.701, 16.89], [3.494, 1.466, 16.901], [-1.494, 3.585, 18.932], [4.897, 0.102, 18.933], [1.606, 2.009, 18.94], [0.383, 4.124, 20.986], [-0.402, 1.895, 20.986], [1.148, 0.107, 20.991], [2.708, 3.694, 20.983], [3.488, 1.46, 20.992], [-1.496, 3.596, 23.034], [4.893, 0.099, 23.034], [1.619, 2.004, 23.033]]}, "structure_relaxed_in_r2scan": {"lattice_angstrom": [[6.212, 0.0, 0.0], [-3.106, 5.38, 0.0], [-0.374, 1.934, 39.462]], "species": ["Si", "Si", "Si", "Si", "Si", "Lu", "Lu", "Lu", "N", "N", "N", "N", "Al", "Al", "Al", "Al", "N", "N", "N", "N", "Al", "Al", "Al", "Al", "N", "N", "N", "N", "Al", "Al", "Al", "Al", "N", "N", "N", "N", "Al", "Al", "Al", "Al", "N", "N", "N", "N", "Al", "Al", "Al", "Al", "N", "N", "N", "N", "Al", "Al", "Al", "Al", "N", "N", "N", "N", "Al", "Al", "Al", "Al", "N", "N", "N", "N", "Al", "Al", "Al", "Al", "N", "N", "N", "N", "Al", "Al", "Al", "Al", "Si", "Si", "Si", "Si", "Lu", "Lu", "Lu", "Si", "Si", "Si", "Si", "Si", "Lu", "Lu", "Lu", "Si", "Si", "Si", "Si", "Si", "Lu", "Lu", "Lu"], "cartesian_positions_angstrom": [[3.106, 5.373, -14.302], [3.106, 1.792, -14.279], [0.776, 4.925, -14.232], [-1.544, 3.58, -14.235], [0.766, 2.238, -14.236], [2.342, 3.576, -12.27], [1.937, 0.234, -12.271], [5.034, 1.553, -12.275], [0.0, 0.0, -10.432], [3.052, 0.011, -10.259], [4.674, 2.638, -10.262], [1.59, 2.731, -10.258], [0.061, 1.805, -9.66], [-1.574, 4.423, -9.658], [1.513, 4.531, -9.659], [3.106, 1.793, -9.645], [0.016, 1.785, -7.767], [1.551, 4.502, -7.766], [-1.569, 4.472, -7.766], [3.106, 1.793, -7.746], [1.561, 2.699, -7.173], [3.093, 0.002, -7.172], [4.663, 2.678, -7.172], [6.212, 0.0, -7.159], [-0.0, 0.0, -5.269], [-1.549, 2.687, -5.274], [3.101, -0.002, -5.274], [1.553, 2.695, -5.275], [1.55, 4.485, -4.676], [3.106, 1.793, -4.681], [-1.554, 4.48, -4.676], [0.003, 1.795, -4.676], [1.553, 4.483, -2.781], [3.106, 1.793, -2.781], [-1.553, 4.483, -2.781], [0.0, 1.793, -2.781], [0.0, 0.0, -2.193], [-1.553, 2.69, -2.193], [3.106, 0.0, -2.193], [1.553, 2.69, -2.193], [0.0, 0.0, -0.294], [-1.553, 2.69, -0.294], [3.106, 0.0, -0.294], [1.553, 2.69, -0.294], [1.553, 4.483, 0.294], [3.106, 1.793, 0.294], [-1.553, 4.483, 0.294], [0.0, 1.793, 0.294], [1.553, 4.483, 2.193], [3.106, 1.793, 2.193], [-1.553, 4.483, 2.193], [0.0, 1.793, 2.193], [0.0, 0.0, 2.781], [-1.553, 2.69, 2.781], [3.106, 0.0, 2.781], [1.553, 2.69, 2.781], [-0.004, -0.002, 4.677], [-1.558, 2.689, 4.677], [3.105, -0.006, 4.674], [1.552, 2.681, 4.678], [1.55, 4.475, 5.269], [3.107, 1.784, 5.275], [-1.556, 4.483, 5.272], [-0.007, 1.792, 5.27], [1.549, 4.463, 7.163], [-0.017, 1.795, 7.166], [-1.559, 4.491, 7.169], [3.111, 1.772, 7.175], [6.196, 0.0, 7.753], [1.552, 2.666, 7.751], [-1.566, 2.703, 7.769], [0.006, 5.356, 7.782], [6.173, 0.022, 9.642], [1.562, 2.63, 9.638], [-1.578, 2.743, 9.671], [0.03, 5.33, 9.701], [-0.026, 1.818, 10.243], [3.129, 1.766, 10.274], [1.595, 4.409, 10.278], [-1.588, 4.544, 10.302], [2.301, 3.736, 12.699], [-0.138, 2.15, 12.716], [1.179, 0.145, 12.742], [3.472, 1.624, 12.748], [-1.553, 3.556, 14.809], [5.005, 0.203, 14.814], [1.627, 2.068, 14.924], [0.387, 4.19, 16.841], [-0.379, 1.945, 16.904], [1.159, 0.137, 16.914], [2.726, 3.739, 16.891], [3.52, 1.5, 16.919], [-1.497, 3.58, 18.956], [4.963, 0.14, 18.953], [1.608, 2.082, 18.958], [0.402, 4.167, 21.039], [-0.379, 1.928, 21.047], [1.178, 0.139, 21.05], [2.731, 3.728, 21.044], [3.507, 1.488, 21.048], [-1.492, 3.587, 23.142], [4.956, 0.133, 23.147], [1.615, 2.068, 23.146]]}}], "notes_on_the_results": {"notes": ["the search could add or remove atoms at the chemical potentials given, as if from a reservoir, and the interface energy includes what that gained; had the two crystals been their only source, with pure elements left over, the same cells would give 1.48 J/m², or less if those elements reacted in turn"]}, "run_times": ["structure search with the learned potential PET-MAD (103 atoms): 643 s on 16 vCPUs (AMD EPYC).", "r²SCAN relaxation in our DFT code (103 atoms): 648 s on 16 vCPUs (AMD EPYC).", "r²SCAN single point in our DFT code (103 atoms): 438 s on 16 vCPUs (Intel Xeon)."]}